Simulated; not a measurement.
{"formula": "C8H6CuN3", "space_group": "P2_1/c", "property": "electric field gradients and quadrupole couplings", "method": {"name": "r²SCAN+rVV10", "program": "dft", "known_error": "In our tests on 74 crystals, 83 quadrupole couplings of various elements lay typically 10% from the measured ones, and within 25% four times in five, though small ones can be far off."}, "notes": ["The gradients are for atoms at rest. Vzz is the tensor's principal value of largest size. A coupling is the size of eQVzz/h, for the isotope's tabulated quadrupole moment Q (Stone, IAEA, INDC(NDS)-0833, 2021). A site's number counts its element's sites in the structure's order.", "Our tests had no ²H, and no ¹⁴N in a molecule. Where water or a CH₃, NH₃ or NH₄ group turns, a measured coupling is an average, and can be far smaller.", "The remaining notes are on the crystal's structure and ground state.", "The gap in r²SCAN+rVV10 is typically 20 to 30% too narrow, by our tests."], "caution": "Some of these results are doubtful; see the notes after them.", "values": {"sites": {"Cu": {"Vzz_1e21_V_per_m2": 16.0, "asymmetry": 0.35, "Vzz_axis": "at 85° to its shortest bond (to N)", "isotope": "63Cu", "quadrupole_coupling_size_MHz": 85.4, "highest_NQR_line_MHz": 43.6}, "C1": {"Vzz_1e21_V_per_m2": 2.75, "asymmetry": 0.81}, "C2": {"Vzz_1e21_V_per_m2": 2.72, "asymmetry": 0.12}, "C3": {"Vzz_1e21_V_per_m2": -1.84, "asymmetry": 0.12}, "C4": {"Vzz_1e21_V_per_m2": 2.45, "asymmetry": 0.12}, "C5": {"Vzz_1e21_V_per_m2": 3.32, "asymmetry": 0.24}, "C6": {"Vzz_1e21_V_per_m2": -1.91, "asymmetry": 0.15}, "C7": {"Vzz_1e21_V_per_m2": 0.99, "asymmetry": 0.78}, "C8": {"Vzz_1e21_V_per_m2": 2.76, "asymmetry": 0.77}, "N1": {"Vzz_1e21_V_per_m2": -4.28, "asymmetry": 0.65, "isotope": "14N", "quadrupole_coupling_size_MHz": 2.12, "highest_NQR_line_MHz": 1.93}, "N2": {"Vzz_1e21_V_per_m2": -6.64, "asymmetry": 0.07, "isotope": "14N", "quadrupole_coupling_size_MHz": 3.28, "highest_NQR_line_MHz": 2.52}, "N3": {"Vzz_1e21_V_per_m2": -4.43, "asymmetry": 0.61, "isotope": "14N", "quadrupole_coupling_size_MHz": 2.19, "highest_NQR_line_MHz": 1.98}, "H1": {"Vzz_1e21_V_per_m2": 2.84, "asymmetry": 0.07, "isotope": "2H", "quadrupole_coupling_size_MHz": 0.196, "highest_NQR_line_MHz": 0.15}, "H2": {"Vzz_1e21_V_per_m2": 3.01, "asymmetry": 0.09, "isotope": "2H", "quadrupole_coupling_size_MHz": 0.208, "highest_NQR_line_MHz": 0.161}, "H3": {"Vzz_1e21_V_per_m2": 2.82, "asymmetry": 0.08, "isotope": "2H", "quadrupole_coupling_size_MHz": 0.195, "highest_NQR_line_MHz": 0.15}, "H4": {"Vzz_1e21_V_per_m2": 2.83, "asymmetry": 0.07, "isotope": "2H", "quadrupole_coupling_size_MHz": 0.195, "highest_NQR_line_MHz": 0.15}, "H5": {"Vzz_1e21_V_per_m2": 2.8, "asymmetry": 0.08, "isotope": "2H", "quadrupole_coupling_size_MHz": 0.194, "highest_NQR_line_MHz": 0.149}, "H6": {"Vzz_1e21_V_per_m2": 2.98, "asymmetry": 0.09, "isotope": "2H", "quadrupole_coupling_size_MHz": 0.206, "highest_NQR_line_MHz": 0.159}}}, "structure": {"cell": {"a": 5.902, "b": 12.58, "c": 10.625, "beta": 120.73}, "sites": [["Cu", "4e", 0.1005, 0.056, 0.2292], ["C", "4e", 0.0731, 0.2439, 0.8751], ["C", "4e", 0.1661, 0.1634, 0.9773], ["C", "4e", 0.1992, 0.0586, 0.6765], ["C", "4e", 0.4039, 0.7, 0.4797], ["C", "4e", 0.4365, 0.1397, 0.0558], ["C", "4e", 0.4401, 0.0645, 0.6852], ["C", "4e", 0.4604, 0.5574, 0.3345], ["C", "4e", 0.4855, 0.2212, 0.4155], ["N", "4e", 0.2112, 0.5181, 0.2702], ["N", "4e", 0.2277, 0.1974, 0.3432], ["N", "4e", 0.3946, 0.0086, 0.2154], ["H", "4e", 0.0283, 0.1161, 0.9924], ["H", "4e", 0.0233, 0.1049, 0.611], ["H", "4e", 0.1357, 0.7377, 0.1866], ["H", "4e", 0.1927, 0.6868, 0.4236], ["H", "4e", 0.393, 0.6727, 0.1114], ["H", "4e", 0.5028, 0.1159, 0.6275]], "relaxed_in": "r²SCAN+rVV10", "starting_structure": "a measured one from the Crystallography Open Database"}, "ground_state": {"method": "r²SCAN+rVV10", "program": "dft", "energy_above_hull_meV_per_atom": 205, "magnetic_order": "none"}, "notes_on_the_results": {"notes": ["By Löwdin's projections, Cu's d orbitals hold 9.70 electrons, and dxy + dx²−y² − (dxz + dyz)/2 − dz² is −0.08, with z along the axis of Vzz. These counts move charge from anions to cations, so they compare only between sites with like neighbours, and to about 0.03 electron. A positive imbalance makes Vzz more positive, but uneven p orbitals, which aren't counted, often outweigh it.", "Where the asymmetry is near 1, Vzz's sign and axis say little.", "The remaining notes are on the crystal's structure and ground state.", "Its volume ends 7% smaller than in the measured structure from which it began. The calculation leaves out thermal and zero-point expansion."]}, "run_times": {"this_property": ["r²SCAN+rVV10 single point with electric field gradients (72 atoms, 60 k-points): 36 s on 16 vCPUs (AMD EPYC).", "r²SCAN+rVV10 single point (72 atoms, 60 k-points): 41 s on 16 vCPUs (AMD EPYC).", "Together these used 21 vCPU-minutes."]}}